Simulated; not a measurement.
{"step": "H2* + Cl* → HCl* + H*", "covered_by": "Cl*, 6 in the cell, or 5.6 a nm²", "face": "Rh(211)", "about": "Part of a network of reactions for the thermal atomic layer deposition of Rh on itself. The slab was cut from the crystal at rev-vdW-DF2's lattice (a = 3.811 Å), and is 8.4 Å thick, with its lowest 50% of atoms held. It has (111) terraces three atoms wide, between (100) steps. In rev-vdW-DF2's tests of this slab with Cl, CO and an adatom, a finer k-mesh than the energies' moved an energy of adsorption by up to 0.02 eV (1.3%), a wider cell (where the site was the same) by 0.006 eV (0.4%), and more held layers by 0.03 eV (1.7%), where the percentages are of those energies' mean size. The clean slab has no moment in rev-vdW-DF2, but r²SCAN+rVV10 has a magnetic state that is 2 meV an atom lower, which isn't used.", "method": "Plane-wave PAW DFT in our DFT code. rev-vdW-DF2 made the structures and vibrations, from starts that learned potentials proposed, and r²SCAN+rVV10, optB88-vdW and RPBE are single points on those structures. optB88-vdW is close kin to rev-vdW-DF2, so their agreement shows little. RPBE has no dispersion, so it binds large fragments too weakly, to the slab and to each other. A star marks what is adsorbed. Energies are electronic, with no zero-point energy unless they say so. PET-MAD ran with D3 dispersion. The slab is Rh72, with its lowest 36 atoms held, in a cell of 1.07 nm² by 27.5 Å, with a dipole correction. Its k-mesh is 2×2 shifted for structures and 3×3 for energies, which are extrapolated from a Gaussian smearing of 0.2 eV. Each energy had a search for lower electronic states. rev-vdW-DF2's also tested for a magnet, and the other methods have spin only where it found one. In a bond or a structure the slab's atoms are marked (s) and the layer's (l), and z is from the slab's highest atom under the layer alone. Atoms count as bonded within 1.22 times the sum of their covalent radii plus 0.1 Å, and hollows of different stacking aren't told apart. Wavenumbers are with the slab held still, so by the reduced mass the stretch of a bond to one of its atoms is too low, by up to about half where that atom is much the lighter. The layer is held still too, so the stretch of a heavy atom's bond to one of its light atoms can be several times too low. The layer's copies are spectators, and whatever the equation names is added to them. Every structure has that same count, which stay whole on the slab but are arranged anew, and its energy is taken against the layer alone, as its own search arranged it, which needn't be the lowest way. What is added can squeeze the spectators into the rest of a small cell, which can cost more than on a wide face at this coverage. Only a metal atom that is added, bare or in a complex, may bond to spectators, and not if one of its ligands is their like. Any other bond to one counts as another species, and so as another step. Whether such a layer would form, or last at a process's temperature, isn't tested here. Each reactant and product is at its lowest found, in a cell of its own with the whole layer. But H2* was sought by landing the free molecule, so a lower form may lie behind a barrier. A path may pass through such a form, and the values still count from the given one.", "the_layer_alone_in_rev-vdW-DF2": {"copies_by_their_bonds": {"Cl to 3 Rh": 3, "Cl to 2 Rh": 3}}, "search": "The learned potential PET-MAD began 36 scans and 80 guesses with the bonds half made, tried tops in 64 further arrangements of the spectators, and refined the lowest. DFT tried 2 of its lowest paths, and a lower one may exist. Moves between sites, of the spectators too, are taken to be faster than the step.", "known_errors": ["Against 15 barriers of small molecules on Ru, Rh, Ir and NiAl, derived from measurements (three are those of functionals that match molecular beams, one of them RPBE), the mean absolute error was 0.41 eV (46% of the mean size) in rev-vdW-DF2, 0.50 (55%) in r²SCAN+rVV10, 0.35 (39%) in optB88-vdW and 0.16 (18%) in RPBE. On average rev-vdW-DF2 put the 7 from the gas 0.56 eV (77%) too low, the 5 splittings on the surface 0.29 eV (31%) too low and the 3 recombinations 0.28 eV (22%) too high. In rev-vdW-DF2, 29 differences between them of over 0.2 eV (0.87 on average) were 58% off, and 86% had the right sign. So rev-vdW-DF2 missed our pass mark (0.2 eV and 25%, with differences under 50% off and 85% right in sign). RPBE met it. Trends between faces are barely tested. No measured case had a halogen, a precursor or a large ligand, or was on Mo or a silicide.", "That check is of clean faces. Among spectators only two values were checked, water's binding among O on Ru and CO's barrier to burning among O on Rh (with 0.44 of a layer, against the measured 0.5), and the mean absolute error was 0.18 eV (20% of the mean size) in rev-vdW-DF2, 0.33 (37%) in r²SCAN+rVV10, 0.18 (21%) in optB88-vdW and 0.27 (30%) in RPBE. These are too few for a pass.", "A lower arrangement may exist. A fragment that is no step's reactant has seldom had such a start.", "Of 161 random states and tops on covered faces, a search twice as long from another seed found one lower by over 0.1 eV for 29 (18%), by 1.12 eV at most, and only a higher one for 25. It found one for 1 of the 2 that had none.", "In 14 random cases with no spin in the narrower cells, VASP's r²SCAN+rVV10 gave the saddles' heights over their two ends within 0.008 eV of this program's on average (1.0% of their mean size), and 0.04 eV at worst."], "outcome": "The top is a saddle that was converged on DFT's forces, with a negative curvature along its mode. DFT relaxations from its two sides gave the structures before and after it. Those could stop at 0.05 eV/Å, so either may be a shelf and no true minimum.", "top_above_the_reactants_eV": {"covered": {"rev-vdW-DF2": 0.87, "r²SCAN+rVV10": 1.02, "optB88-vdW": 0.8, "RPBE": 0.79, "range": "0.23 eV, 26% of their mean size (0.22 eV without RPBE)"}}, "top_above_the_products_eV": {"covered": {"rev-vdW-DF2": 0.83, "r²SCAN+rVV10": 0.89, "optB88-vdW": 0.8, "RPBE": 0.9, "range": "0.10 eV, 12% of their mean size (0.09 eV without RPBE)"}}, "reaction_energy_eV": {"covered": {"rev-vdW-DF2": 0.04, "r²SCAN+rVV10": 0.13, "optB88-vdW": 0.0, "RPBE": -0.11, "range": "0.24 eV, of values near zero (0.13 eV without RPBE)", "signs": "differ, but only by RPBE's"}}, "rates": {"about": "By transition-state theory, at kT/h over the highest in free energy of the top and the two sides, with no tunnelling, diffusion or count of equivalent paths. Where two fragments meet, a constant is per site, and is to be multiplied by both coverages. The adsorbate's atoms vibrate harmonically on a rigid slab, with imaginary modes and those under 50 cm⁻¹ raised to that, which understates the entropy of what is loosely bound. They leave out the layer's own vibrations and the entropy of its arrangements.", "°C": [200, 300, 400], "forward": {"rev-vdW-DF2_zero_point_change_to_the_top_eV": -0.04, "rev-vdW-DF2_prefactor_over_the_top_at_300_°C_per_s": "5.7e+12", "log10_rate_constant_per_s": {"rev-vdW-DF2": [3.9, 5.5, 6.6], "r²SCAN+rVV10": [2.3, 4.2, 5.5], "optB88-vdW": [4.7, 6.1, 7.1], "RPBE": [4.7, 6.1, 7.2], "range": [2.4, 1.9, 1.7], "range_without_RPBE": [2.4, 1.9, 1.6]}}, "backward": {"rev-vdW-DF2_zero_point_change_to_the_top_eV": -0.04, "rev-vdW-DF2_prefactor_over_the_top_at_300_°C_per_s": "9.3e+12", "log10_rate_constant_per_s": {"rev-vdW-DF2": [4.5, 6.0, 7.1], "r²SCAN+rVV10": [3.9, 5.6, 6.7], "optB88-vdW": [4.8, 6.3, 7.4], "RPBE": [3.7, 5.4, 6.6], "range": [1.1, 0.9, 0.8], "range_without_RPBE": [0.9, 0.7, 0.7]}}}, "in_rev-vdW-DF2": {"apart": {"H2*": "H to 1 Rh (×2)", "Cl*": "Cl to 2 Rh", "HCl*": "Cl to 1 Rh", "H*": "H to 2 Rh"}, "along_the_path": {"before": {"eV_against_the_top_on_the_structures_mesh": -0.71, "parting_H1–H2_Å": 0.9, "forming_H2–Cl3_Å": 3.17, "bonded": "H to 1 Rh (×2); Cl to 3 Rh"}, "top": {"eV_against_the_top_on_the_structures_mesh": 0.0, "parting_H1–H2_Å": 1.77, "forming_H2–Cl3_Å": 1.33, "bonded": "H to 1 Rh; Cl to 1 Rh"}, "after": {"eV_against_the_top_on_the_structures_mesh": -0.42, "parting_H1–H2_Å": 3.98, "forming_H2–Cl3_Å": 1.45, "bonded": "H to 3 Rh; Cl to 1 Rh"}}, "at_the_top": {"bonds_to_the_slab_Å": {"H1–Rh(s)": [1.6], "Cl3–Rh(s)": [2.56]}, "own_bonds_Å": {"H2–Cl3": 1.33}, "bader_charge_e": -0.05, "bader_charges_e": {"H1": -0.12, "H2": 0.33, "Cl3": -0.26}, "work_function_eV": {"the_layer_alone": 5.68, "with_it": 5.61}, "wavenumbers_cm-1": "47i 71 121 177 268 369 427 1842 2356", "to_the_nearest_spectators_Å": ["Cl3–Cl(l) 3.71", "H1–Cl(l) 3.86", "Cl3–Cl(l) 3.99"], "structure_Å": "H1 0.00 0.00 0.73; H2 1.07 -1.20 1.48; Cl3 2.16 -1.93 1.71; Rh(s) 0.57 0.29 -0.73; Rh(s) 2.68 -1.43 -0.75; Cl(l) -1.45 -2.75 1.85; Cl(l) -2.57 2.84 1.22; Cl(l) 2.61 -5.89 1.70"}}, "doubts": ["Some of these results are doubtful; see the notes after them."], "notes_on_the_results": {"doubts": ["On PET-MAD 13 of 40 starts of H2* on the clean face broke up, so it may split as it lands. Its state is only the lowest that stayed whole."]}, "run_times": ["a search for a fragment's layers with the learned potential PET-MAD (90 atoms): 3,252 s on 16 vCPUs (AMD EPYC).", "anneals by molecular dynamics, and relaxations with a learned potential, and not DFT (78 atoms): 102 s on one shared H100.", "relaxations with a learned potential, and not DFT (78 atoms): 1 s on one shared H100.", "rev-vdW-DF2 relaxation of a slab in our DFT code, 4 runs (78 atoms): 85 to 139 s each on 16 vCPUs (AMD EPYC).", "rev-vdW-DF2 single point on a slab in our DFT code, with a search for lower electronic states, 4 runs (78 to 81 atoms): 28 to 775 s each on 16 vCPUs (AMD EPYC, Intel Xeon).", "a search for a fragment's poses with the learned potential PET-MAD (74 atoms): 279 s on 16 vCPUs (AMD EPYC).", "a search for a step's saddles with the learned potential PET-MAD, 2 runs (75 to 81 atoms): 1,381 to 3,316 s each on 16 vCPUs (AMD EPYC).", "a search for a fragment's poses among spectators with the learned potential PET-MAD (80 atoms): 516 s on 16 vCPUs (AMD EPYC).", "rev-vdW-DF2 search for a saddle and its ends in our DFT code, with the learned potential PET-MAD choosing the steps (81 atoms): 1,028 s on 16 vCPUs (Intel Xeon).", "r²SCAN+rVV10 single point on a slab in our DFT code, with a search for lower electronic states, 2 runs (78 to 81 atoms): 168 to 234 s each on 16 vCPUs (AMD EPYC).", "optB88-vdW single point on a slab in our DFT code, with a search for lower electronic states, 2 runs (78 to 81 atoms): 85 to 99 s each on 16 vCPUs (Intel Xeon).", "RPBE single point on a slab in our DFT code, with a search for lower electronic states, 2 runs (78 to 81 atoms): 50 to 105 s each on 16 vCPUs (Intel Xeon).", "rev-vdW-DF2 force constants of an adsorbate by finite differences in our DFT code (81 atoms): 597 s on 16 vCPUs (Intel Xeon)."]}